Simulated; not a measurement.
{"formula": "La3SbO3", "space_group": "C2/m", "property": "point defect", "of": {"defect": "Sb on O's site", "site": ["O", "4i", 0.064, 0, 0.2024]}, "method": {"name": "HSE06 supercell at one k-point, with the atoms held where r²SCAN left them after a search in PBEsol, and corrected for its size", "program": "VASP 6.6.1, with our DFT code for the band gap and the permittivities, and pydefect 0.10.1 for the correction"}, "notes": ["Only the nearest neighbours are listed, so longer bonds may be left out.", "A shallow level's depth isn't the hybrid's own, since the model takes its mass and permittivity from the study in r²SCAN."], "caution": "Some of these results are doubtful; see the notes after them.", "structure": {"cell": {"a": 13.893, "b": 4.123, "c": 12.379, "beta": 118.66}, "sites": [["La", "4i", 0.1192, 0, 0.4442], ["La", "4i", 0.1279, 0, 0.8989], ["La", "4i", 0.3462, 0, 0.7933], ["Sb", "4i", 0.377, 0, 0.317], ["O", "4i", 0.064, 0, 0.2024], ["O", "4i", 0.3104, 0, 0.589], ["O", "4i", 0.3392, 0, 0.9883]], "relaxed_in": "r²SCAN", "starting_structure": "a measured one from the Crystallography Open Database"}, "values": {"host_band_gap_eV": 1.3, "stable_charges": [0, -1], "further_charges_may_be_stable": true, "transition_levels": [{"charges": "0/-1", "above_valence_band_eV": 0.0, "below_conduction_band_eV": 1.3, "kind": "shallow acceptor"}]}, "ground_state": {"method": "r²SCAN", "program": "our DFT code", "energy_above_hull_meV_per_atom": 0, "magnetic_order": "none"}, "notes_on_the_results": {"notes": ["Charges from +1 to −1 were calculated, in a supercell of 70 atoms whose images lie 12.4 Å apart. There, at one mean-value k-point, away from Γ, VASP relaxed ten defect structures with PBEsol, and then, with r²SCAN, the best at each charge that the defect held. A relaxation stops, often at its first step in the second functional, once it is predicted to gain under 4 meV more in the first or 8 meV in the second, and that gain is counted. One that runs out of steps may have up to 50 meV left. The size correction (after Kumagai and Oba) uses a static permittivity of 23 to 31 by axis. Of three sites it is on the one that is lowest at a charge of −1, by 0.22 and 1.69 eV in PBEsol. Its other charges were started only there, and on another site its levels may differ.", "VASP then ran HSE06 on two of the defect's structures and on the perfect cell, with the atoms held. Those are the states that were stable in r²SCAN or might become so, and the hybrid hasn't tested any other charge. The valence-band top is the perfect cell's highest level, moved by r²SCAN's step from its k-point to the true top, and the gap of 1.3 eV is HSE06's by our DFT code. These values leave out spin–orbit coupling, which narrows the ground state's gap by 0.03 eV.", "As the Fermi level rises through the gap, the defect's charge seems to go from 0 to −1. (0/−1) is shallow: no deeper state of its hole was found, and a hydrogen-like model with a calculated band mass of 0.39 free-electron masses binds it by under 0.01 eV. No positive state was found to be stable in the gap.", "Counting from the valence-band top, the study from r²SCAN's energies, in the same gap, has (0/−1) shallow, under 0.01 eV from the valence-band top by a hydrogen-like model.", "At a charge of −1, it has 4 La at 2.90 to 3.09 Å and 5 O at 3.28 to 3.46 Å, where O had 4 La at 2.34 to 2.71 Å and 2 O at 3.62 Å (of which 1 La is now 4.17 Å away), and lies 1.4 Å off the site.", "In HSE06 some of the charge is in a band at a charge of 0, so that state is left out.", "Much of the conduction-band bottom lies on La, whose 4f levels r²SCAN misplaces, so the defect's levels are less sure than usual.", "These further numbers aren't settled. A state at a charge of 0 isn't counted, since some of the charge is in a band. If it is counted, then by HSE06's own states, at 0 and −1, (0/−1) lies 0.05 eV above the valence-band top. The energy of so spread a hole depends on the cell. At its one k-point, the perfect crystal's highest filled level lies 0.04 eV below the valence-band top, and the hole gains up to 0.08 eV by exchange with itself.", "The study in r²SCAN has these doubts, which the hybrid hasn't tested. A separate search, for the crystal's doping limits, found this defect lower, with a formation energy at the valence-band top of 3.09 eV at a charge of −2, though perhaps on another site. So a stable charge or a level may be missing or wrong here.", "The remaining notes are on the crystal's structure and ground state.", "At its size, the gap in r²SCAN is typically 20 to 40% too narrow, by our tests, and can be under half the real one."], "on_the_method": {"known_error": "This sort of defect wasn't checked systematically, but donors' levels deeper than 0.1 eV were 0.3 eV from measured ones on average, and anion vacancies' 0.5 eV."}}, "run_times": {"this_property": ["Our DFT code, HSE06 single point with band energies (14 atoms, 54 k-points, bands at 4 k-points): 6.5 min on 16 vCPUs (AMD EPYC).", "Our DFT code, r²SCAN single point with band energies (14 atoms, 100 k-points, bands at 4 k-points): 23 s on 4 vCPUs (AMD EPYC).", "Our DFT code, r²SCAN DFPT Γ-point phonons, permittivity and Born charges with their ground state (14 atoms, 80 k-points, 405-point k-mesh for the density and further k-points of its own for the field's response): 3.0 min on 16 vCPUs (AMD EPYC).", "pydefect, finite-size charge corrections, 10 runs: 2 to 3 s each on 4 vCPUs (AMD EPYC), summing to 22 s.", "Its runs, timed or not, include those on the perfect crystal, and the semilocal search for the defect's structures."]}}